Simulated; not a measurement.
{"formula": "Ta6Mo5Sn", "space_group": "Immm", "property": "Mössbauer parameters", "of": {"nucleus": "119Sn"}, "method": {"name": "r²SCAN", "program": "dft", "known_error": "In our tests its isomer shifts missed 27 measured ones by 0.12 mm/s on average, and its splittings were typically a quarter off, and too large for tin(II)."}, "notes": ["The parameters are for atoms at rest. Velocities are for the γ ray of 23.87 keV. The splitting has the sign of eQVzz, for the excited level's tabulated quadrupole moment Q of −132 mb (Stone, IAEA, INDC(NDS)-0833, 2021).", "The isomer shift is against CaSnO₃ or SnO₂, from the density at the nucleus by a straight line that is fitted to the measured shifts of 27 sites. How well it ranks similar crystals hasn't been tested.", "Spin–orbit coupling is left out, which can move the gradients at and beside Ta and Sn. In our tests it moved some heavy elements' by next to nothing, and Bi's in Bi₂Se₃ by over half.", "The remaining notes are on the crystal's structure and ground state.", "r²SCAN puts grey tin, the reference for Sn, about 0.1 eV per atom too far below white tin, the metal (against the real difference in Mehl et al., arXiv:2010.07168). So a metal's formation energy can be about 0.1 eV too high for each Sn atom, as our fit to measured intermetallics also finds, with a wide scatter. That changes its energy above the hull only where elemental Sn is a competing phase."], "structure": {"cell": {"a": 4.577, "b": 6.534, "c": 13.733}, "sites": [["Ta", "4g", 0, 0.2321, 0], ["Ta", "8l", 0, 0.2567, 0.3286], ["Mo", "2b", 0, 0.5, 0.5], ["Mo", "4i", 0, 0, 0.1687], ["Mo", "4j", 0.5, 0, 0.3396], ["Sn", "2c", 0.5, 0.5, 0]], "relaxed_in": "r²SCAN", "starting_structure": "a calculated one from the Alexandria database"}, "values": {"sites": {"Sn": {"isomer_shift_mm_per_s": 1.36, "quadrupole_splitting_mm_per_s": -0.26, "Vzz_1e21_V_per_m2": 2.99, "asymmetry": 0.64, "Vzz_axis": "along b"}}}, "ground_state": {"method": "r²SCAN", "program": "dft", "energy_above_hull_meV_per_atom": 22, "magnetic_order": "none"}, "notes_on_the_results": {"notes": ["By Löwdin's projections, Sn's valence shell holds 1.25 s and 3.09 p electrons, of which the p orbital along the axis of Vzz holds 1.00 electrons, and the two across it 1.04 each on average. These counts move charge from anions to cations, so they compare only between sites with like neighbours, and to about 0.03 electron. In our tests an imbalance of under 0.2 electron followed the gradient poorly. In a few test crystals an s electron was worth about +3.6 mm/s of shift, and a p electron −0.4."]}, "run_times": {"this_property": ["r²SCAN single point with electric field gradients, 2 runs (12 atoms): 14 s (480 k-points) and 16 s (960 k-points) on 16 vCPUs (AMD EPYC).", "r²SCAN single point (12 atoms, 480 k-points): 13 s on 16 vCPUs (AMD EPYC).", "Together these used 11 vCPU-minutes."]}}